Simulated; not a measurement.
{"formula": "Sr2Cu(BO3)2", "space_group": "P2_1/c", "property": "surface energy and band edges", "of": {"face": "(1 0 -1)", "termination": "O (out of BO), with Sr at 0.91 Å, B (out of BO) at 1.04 Å and O at 1.18 Å beneath it as cut"}, "method": {"name": "r²SCAN on a slab, with HSE06 for the band edges that are marked so", "program": "dft", "known_error": "Magnets with a gap are untested, and on ten faces of other crystals ionisation energies were on average 0.8 eV too low in r²SCAN and 0.4 eV off in HSE06, and up to 1.7 and 1.1 too low."}, "notes": ["The slab was started in the crystal's magnetic order, and no other was tried at the face.", "The band edges are the crystal's own, and leave out the face's states in the gap.", "The moments are sizes, for each element's outermost atoms, however deep those lie. Each is within a sphere whose radius is about 0.4 of its atom's shortest bond, so a change in that bond at the face changes the value by that alone.", "The cut isn't flat, but goes round some atoms.", "The cut breaks 18.4 Sr–O (2.54 to 3.12 Å) and 3.7 Cu–O (1.95 Å) bonds per nm², for the two new faces together.", "The slab's atoms weren't shaken in DFT, so any distortion that orders the orbitals at the face may have been missed. In our tests with a U on six faces whose ions have a choice of orbitals, shaking lowered two surface energies, by 12 and 23%.", "The slab is bare and stoichiometric. A learned potential (PET-OMat) chose its cut and starting positions, from which r²SCAN relaxed it, with its middle held. A reconstruction may have been missed.", "The remaining notes are on the crystal's structure and ground state.", "r²SCAN can choose the wrong magnetic order, or give one to a crystal that really has none."], "caution": "Some of these results are doubtful; see the notes after them.", "values": {"surface_energy_J_per_m2": 0.9, "ionisation_energy_eV": 4.56, "electron_affinity_eV": 3.0, "ionisation_energy_hse06_eV": 5.56, "electron_affinity_hse06_eV": 1.8, "gap_at_face_eV": 0.62, "empty_surface_states_below_conduction_bottom_eV": 0.94, "tensile_surface_stress_averaged_over_directions_N_per_m": -0.2, "outer_atoms_move_out_from_slab_middle_A": {"O": -0.69}, "moment_within_spheres_of_topmost_atoms_μB": {"Cu": 0.55}, "their_moment_within_spheres_in_the_crystal_μB": {"Cu": 0.66}}, "structure": {"cell": {"a": 5.727, "b": 8.822, "c": 6.011, "beta": 116.65}, "sites": [["Sr", "4e", 0.3287, 0.1047, 0.6614], ["Cu", "2a", 0, 0, 0], ["B", "4e", 0.1971, 0.7481, 0.3396], ["O", "4e", 0.0353, 0.1864, 0.1853], ["O", "4e", 0.2058, 0.5941, 0.8186], ["O", "4e", 0.4116, 0.6632, 0.3846]], "relaxed_in": "r²SCAN", "starting_structure": "a measured one from the Crystallography Open Database", "slab": {"atoms": 110, "thickness_A": 24.9, "surface_cell": {"a": 6.17, "b": 8.82, "gamma": 90.0}}}, "ground_state": {"method": "r²SCAN", "program": "dft", "energy_above_hull_meV_per_atom": 0, "magnetic_order": "ferromagnetic", "kind_of_order_is_decided_in_this_method": false}, "notes_on_the_results": {"notes": ["Relaxing moves O atoms by up to 1.1 Å, so the values are of a face that has rearranged, and may no longer end as it was cut.", "The remaining notes are on the crystal's structure and ground state.", "The magnetic order is undecided, since the lowest states are too close to rank with confidence.", "The gap depends on the order: in r²SCAN and on the same k-points, another state, with opposed spins and no net moment, has a gap that is 0.13 eV wider.", "Without a U, the gap in r²SCAN of a compound with moments on an open d shell can be several times too narrow."]}, "run_times": {"this_property": ["The learned potential PET-OMat, first guess at the structure, which DFT may not use (22 atoms): 10 s on 4 vCPUs (AMD EPYC).", "The learned potential PET-OMat, screening and relaxations of candidate slabs, 4 runs: from 3.1 min (at most 96 atoms, 1 face) to 8.2 min (at most 96 atoms, 14 faces) on 16 vCPUs, summing to 22 min.", "r²SCAN relaxation in a fixed cell, 8 runs (spin-polarised, cell with vacuum): from 62 s (44 atoms, 6 k-points, 8 steps) to 4.1 min (132 atoms, 6 k-points, 11 steps) on 16 vCPUs (AMD EPYC), summing to 17 min.", "r²SCAN single point, 17 runs (spin-polarised): from 10 s (22 atoms, 60 k-points) to 3.8 min (132 atoms, 12 k-points, cell with vacuum) on 16 vCPUs (AMD EPYC), summing to 19 min.", "r²SCAN single point with band energies, 4 runs (spin-polarised, cell with vacuum): from 2.9 min (66 atoms, 20 k-points, bands at 22 k-points) to 7.2 min (132 atoms, 12 k-points, bands at 17 k-points) on 16 vCPUs (AMD EPYC), summing to 21 min.", "r²SCAN single point with band energies (22 atoms, 32 k-points, bands at 1 k-point, spin-polarised): 22 s on 4 vCPUs (AMD EPYC).", "HSE06 single point, 5 runs (spin-polarised): from 42 s (22 atoms, 32 k-points) to 6.1 min (88 atoms, 4 k-points, cell with vacuum) on 16 vCPUs (AMD EPYC), summing to 19 min.", "Together these used 26 vCPU-hours.", "These runs were for 4 cuts of its faces together."]}}